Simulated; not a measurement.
{"formula": "Ba2BiCoO6", "space_group": "I4/mmm", "property": "band gap and magnetic moments under pressure", "method": {"name": "r²SCAN+U (U = 2.3 eV on Co), from cells of slightly less and more volume with the shape and atoms relaxed, at 0 K", "program": "dft", "known_error": "In our tests of r²SCAN on nine mostly stiff crystals without moments, the gap's dE/d ln V was on average 1.0 eV from the measured one and its dE/dP 7 meV per GPa, though a soft crystal's error per GPa can be many times that, and those tests say nothing of a magnet's slopes."}, "notes": ["The slopes leave out spin–orbit coupling, which can change them.", "The remaining notes are on the crystal's structure and ground state.", "In our tests on oxides, the gap in r²SCAN with a U missed measured ones by 0.5 eV on average, and was about as often too wide as too narrow.", "r²SCAN+U can choose the wrong magnetic order, or give one to a crystal that really has none."], "caution": "Some of these results are doubtful; see the notes after them.", "values": {"gap_slope_with_pressure_meV_per_GPa": null, "gap_slope_with_log_volume_eV": null, "least_direct_gap_slope_with_log_volume_eV": null, "log_moment_slope_with_log_volume": 0.24, "hydrostatic_bulk_modulus_GPa": 116}, "structure": {"cell": {"a": 5.92, "c": 8.066}, "sites": [["Ba", "4d", 0, 0.5, 0.25], ["Bi", "2a", 0, 0, 0], ["Co", "2b", 0, 0, 0.5], ["O", "4e", 0, 0, 0.2686], ["O", "8h", 0.249, 0.249, 0]], "relaxed_in": "r²SCAN+U (U = 2.3 eV on Co)", "starting_structure": "a calculated one from the Alexandria database"}, "ground_state": {"method": "r²SCAN+U", "program": "dft", "energy_above_hull_meV_per_atom": 15, "band_gap_eV": 0.49, "band_gap_with_spin_orbit_eV": 0.5, "magnetic_order": "antiferromagnetic", "kind_of_order_is_decided_in_this_method": false}, "notes_on_the_results": {"notes": ["With 2% less and more volume (steps of 0.02 in ln V), and the shape and atoms relaxed, in the same magnetic order, the pressure changes by +2.48 and −2.16 GPa, which is a bulk modulus of 116 GPa. Each 1% of volume changes a by 0.41% and c by 0.17%.", "The r²SCAN+U gap changes by −18 meV when squeezed and by +27 meV when stretched. Those make no single slope. The squeezed side alone gives a dE/d ln V of 0.91 eV and the stretched side 1.34, and neither counts as a result.", "The least direct gap changes by −24 meV when squeezed and by +46 meV when stretched. Those make no single slope. The squeezed side alone gives a dE/d ln V of 1.20 eV and the stretched side 2.29, and neither counts as a result.", "The integral of the spin density's size, which is 0.38 μB per atom, changes by −0.44% when squeezed and by +0.52% when stretched, so d ln m/d ln V is 0.24.", "The remaining notes are on the crystal's structure and ground state.", "The crystal's relaxation began in space group I4/m with 10 atoms in the primitive cell, and ended within 0.03 Å of the higher symmetry of space group I4/mmm.", "In its magnetic order, a distortion strains the crystal by up to 0.2%, which is averaged out in the structure that is given."]}, "run_times": {"this_property": ["r²SCAN+U relaxation in a fixed cell, 7 runs (20 atoms, 150 k-points, spin-polarised): from 18 s (3 steps) to 56 s (4 steps) on 16 vCPUs, summing to 4.2 min.", "r²SCAN+U single point with band energies, 3 runs (20 atoms, 150 k-points, bands at 54 k-points, spin-polarised): 18 to 42 s each on 16 vCPUs, summing to 97 s.", "Together these used 93 vCPU-minutes."]}}